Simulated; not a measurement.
{"material": "amorphous Si₄₇N₄₃O₁₀ at 2.877 g/cm³", "nominal_atomic_percent": {"N": 43.0, "O": 10.0, "Si": 47.0}, "how_its_cells_were_made": "Learned potentials (NEPs) cooled 6 melts of about 100 atoms (starting temperature 4000 to 4600 K) at 7.3 to 120 K/ps, at the stated density. Of several coolings of each, the amorphous one of lowest energy was annealed by the learned potential PET-MAD. The amorphous ones were 5 from NEP89 and 1 from the NEP fitted to PBEsol. VASP, in r²SCAN+rVV10 without spin, then relaxed each glass's atoms at 0 K. Springs hindered gas molecules from forming while it was hot. The density is an input. So fast a quench leaves far more dangling bonds than a real film has, and the composition may really crystallise or unmix.", "cell": "Number 1 of 6. One cell's values scatter about the glass's.", "atoms_in_the_cell": {"N": 42, "O": 10, "Si": 46}, "structure": {"method": "A learned potential's quench, last relaxed in r²SCAN+rVV10 by our DFT code.", "cubic_cell_side_angstrom": 10.56, "positions_angstrom": {"N": [[3.68, 1.54, 8.05], [3.86, 1.87, 5.14], [3.02, 0.59, 2.74], [4.9, 4.57, 5.52], [7.61, 3.93, 7.73], [4.86, 4.06, 8.38], [9.0, 6.16, 8.84], [9.95, 3.36, 9.04], [9.41, 8.66, 3.53], [4.0, 6.87, 6.84], [2.25, 3.46, 9.68], [8.96, 3.73, 2.78], [5.96, 2.15, 6.68], [0.42, 5.41, 0.02], [2.86, 5.57, 1.57], [6.1, 3.01, 3.62], [7.57, 5.17, 4.78], [5.47, 4.53, 1.15], [5.0, 1.73, 1.08], [8.77, 0.97, 2.78], [9.93, 4.96, 6.62], [8.2, 2.5, 5.22], [2.41, 4.87, 7.34], [7.55, 2.68, 0.56], [0.45, 10.39, 1.9], [9.99, 0.41, 9.99], [6.63, 6.51, 7.77], [0.08, 2.51, 0.93], [2.46, 5.39, 4.59], [6.62, 0.06, 9.84], [8.38, 8.95, 8.59], [8.69, 9.18, 0.96], [3.45, 3.31, 2.87], [0.82, 7.22, 2.13], [4.86, 8.76, 8.68], [4.58, 9.51, 0.93], [3.94, 6.06, 9.66], [8.64, 7.47, 6.13], [2.35, 0.88, 0.05], [0.17, 8.21, 9.64], [8.45, 1.23, 7.82], [10.17, 5.97, 4.15]], "O": [[2.1, 0.17, 6.33], [0.01, 9.3, 5.9], [10.39, 1.2, 5.13], [6.59, 7.9, 0.02], [8.25, 10.26, 5.21], [3.65, 7.92, 3.09], [0.96, 1.47, 8.29], [4.59, 10.15, 6.27], [8.51, 6.72, 1.87], [6.37, 8.23, 2.49]], "Si": [[1.66, 10.18, 3.11], [8.16, 7.34, 7.89], [5.2, 2.91, 5.22], [5.63, 9.32, 7.18], [6.83, 4.26, 0.17], [3.49, 5.37, 6.06], [6.37, 4.93, 8.42], [5.03, 3.14, 2.2], [5.19, 2.38, 8.25], [0.69, 0.87, 0.59], [3.73, 0.5, 1.16], [0.94, 10.48, 5.27], [3.65, 7.46, 8.53], [9.4, 9.95, 2.29], [8.8, 1.09, 4.52], [2.42, 4.68, 2.96], [1.24, 6.59, 4.95], [9.82, 7.12, 2.8], [8.96, 5.85, 5.48], [4.79, 8.04, 1.92], [0.58, 3.74, 10.27], [4.37, 5.96, 0.82], [9.15, 4.56, 8.11], [2.0, 7.99, 3.24], [2.79, 1.99, 3.78], [5.68, 7.18, 6.39], [9.47, 9.3, 9.93], [3.28, 4.63, 8.85], [7.44, 10.37, 8.25], [6.24, 1.65, 10.39], [0.9, 2.82, 5.13], [2.35, 1.8, 9.11], [0.91, 5.77, 7.16], [1.96, 8.25, 9.98], [8.98, 2.42, 1.66], [7.69, 3.65, 4.0], [1.59, 6.45, 0.79], [5.87, 5.8, 4.47], [7.53, 7.98, 1.36], [0.04, 4.19, 3.42], [9.92, 1.61, 8.72], [5.62, 9.22, 10.14], [9.14, 8.86, 5.24], [3.58, 0.83, 6.46], [7.62, 2.44, 6.85], [0.1, 6.55, 9.24]]}}, "density": {"method": "It's an input.", "g_per_cm3": 2.88}, "pressure": {"method": "The static pressure at that density, in r²SCAN+rVV10 by our DFT code.", "known_error": "It was within 1.5 GPa of VASP's in 19 films. It depends on the quench, and isn't a prediction of a deposited film's stress.", "gpa": -2.3}, "thermal_conductivity": {"method": "Calculated by the harmonic theory of Allen and Feldman, in r²SCAN+rVV10 without spin, by our plane-wave PAW DFT code. That relaxed the cell's atoms again at its volume, to 0.003 eV/Å, and found its force constants by perturbation theory, at 500 eV and the k-point (¼, ¼, ¼). They were interpolated to 4×4×4 wavevectors. The long-ranged forces of the Born charges are left out in this cell, where the filled and empty levels at that k-point, which may be a defect's, lie within 0.5 eV, and the levels there are smeared by 0.05 eV. A mode's diffusivity sums its couplings to the others by the heat flux, and we gave that sum's delta function a Gaussian's standard deviation of 1.7 meV, which is four spacings of the lower half of the modes. The modes have Bose–Einstein statistics, and the structure is frozen at every temperature. Anharmonicity, the long free paths of sound waves, any electrons' heat and a film's interfaces are left out.", "known_error": "It failed its check, and can read far too low. For 17 films of silicon nitride, silicon and carbon at room temperature, it gave a median 0.7 of the measured value, and 0.4 to 1.0 for eight in ten. It told them apart no better than one constant does. Hydrogenated silicon came out at a third of the measured value, and a bulk diamond-like carbon at under a tenth. Three carbon films read 0.8 to 1.5 at room temperature, and 0.4 to 0.9 at 100 K.", "cautions": ["Some of these results are doubtful; see the notes after them."], "at_300_k_w_per_m_k": 1.18, "along_x_y_and_z_at_300_k_w_per_m_k": [1.29, 1.17, 1.07], "by_temperature_w_per_m_k": {"100 K": 0.473, "150 K": 0.739, "200 K": 0.934, "250 K": 1.07, "300 K": 1.18, "400 K": 1.31, "500 K": 1.39, "600 K": 1.43}, "notes_on_the_results": {"cautions": ["In this cell, halving or doubling the Gaussian changes the value at 100 K by 21%."]}}, "run_times": ["r²SCAN+rVV10 relaxation, perturbation theory and Allen–Feldman sums in our DFT code (98 atoms): 489 s on 16 vCPUs (AMD EPYC)."]}